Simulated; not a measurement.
{"material": "amorphous Hf₀.₈Ti₀.₂O₂ on GaN", "family": "amorphous insulators on GaN and silicon carbide", "design": {"channel": "GaN", "host": "Hf", "guest": "Ti", "share": 0.2, "nitrogen": 0}, "what": "one periodic stack of amorphous Hf₀.₈Ti₀.₂O₂ and GaN(0001), with two interfaces", "formula": "Ga120Hf28Ti7H18N120O79", "method": "Quenched from the melt with the learned potential PET-MAD, and partly relaxed in r²SCAN with the channel's inner planes held. The barriers use this stack's line-up, HSE06 edges for the channel, and dielectric-dependent PBE0 edges for the vibrating glass. The channel is two mirrored halves, whose backs are capped with hydrogen and face each other across a gap.", "check_against_measurements": {"summary": "Barriers for holes were compared with 18 photoemission values from three groups, mostly of simple oxides on GaN. A change of insulator within one group's values was 0.63 eV off, against 1.03 eV for predicting no change, but among the metal oxides alone it was hardly better than predicting no change. Barriers for electrons failed the same check (1.6 eV off, no better than no change), and oxynitrides, the interface's own dipole and the other properties are unchecked.", "properties": {"barrier for holes": {"bar": "missed, with an error in a change of 0.63 eV, where 0.5 was allowed and predicting no change gives 1.03", "least_change_taken_as_resolved": "0.65 eV"}}, "failed": {"barrier for electrons": "an error in a change of 1.63 eV, against a bar of 0.50 and 1.60 for predicting no change"}}, "known_limit": "Against 12 measured cases on GaN and SiC, ten of this method's conduction edges were within about 0.8 eV, as often high as low. MgO's was about 3 eV too low, and that of an oxide of Al and Ti 1.5 eV too high. So a change in the barrier for electrons between insulators was no better than predicting none.", "caveats": ["By our own rule, a cell is partly crystallised if its cations' strongest Bragg peak is over half a perfect crystal's. Glassy ones have 0.15 to 0.4 of it, and some lie between.", "The hybrid's gaps of these glasses can miss those of real films by about 2 eV either way. Silica's is 9.9 eV against a measured 8.9 (Afanas'ev and Stesmans, 2000), and MgO's barriers on GaN are 2.3 eV for holes and 0.1 for electrons, against a measured 1.2 and 2.8 (Supardan and colleagues, 2019)."], "against_photoemission": "This very pair wasn't compared. In the check's HfO₂ on GaN, the barrier for holes is 0.31 eV above the median of 2 series of measurements (whose values span 1.3 eV). This design may miss by another amount.", "quench_ps": 14.1, "partly_crystallised": false, "strongest_bragg_peak_of_the_cations": 0.479, "barriers_ev": {"electrons": 1.833, "holes": 0.605}, "r2scan_gap_at_one_k_point_ev": 2.184, "largest_force_left_ev_angstrom": 0.131, "structure_from_learned_potential": {"lattice_angstrom": [[9.567, 5.524, 0.0], [-9.567, 5.524, 0.0], [0.0, 0.0, 44.378]], "sites_fractional": [["Ga", 0.9956, 0.5003, 0.634], ["Ga", 0.1639, 0.8295, 0.6326], ["Ga", 0.9932, 0.9971, 0.6329], ["Ga", 0.1643, 0.3295, 0.6326], ["Ga", 0.328, 0.6642, 0.6332], ["Ga", 0.3314, 0.1665, 0.6302], ["Ga", 0.4966, 0.4951, 0.6307], ["Ga", 0.6605, 0.8298, 0.6306], ["Ga", 0.5028, 0.0017, 0.6317], ["Ga", 0.6662, 0.3348, 0.6326], ["Ga", 0.8316, 0.6625, 0.6323], ["Ga", 0.832, 0.1682, 0.6329], ["N", 0.1633, 0.6629, 0.6181], ["N", 0.3326, 0.9982, 0.618], ["N", 0.1613, 0.1621, 0.6176], ["N", 0.3295, 0.4979, 0.618], ["N", 0.4938, 0.8307, 0.6178], ["N", 0.4998, 0.3319, 0.6171], ["N", 0.6646, 0.6628, 0.6175], ["N", 0.827, 0.9997, 0.6176], ["N", 0.6672, 0.1694, 0.6178], ["N", 0.8322, 0.4991, 0.6173], ["N", 0.9979, 0.8314, 0.6184], ["N", 0.9997, 0.3351, 0.6189], ["Ga", 0.166, 0.6658, 0.5741], ["Ga", 0.3331, 0.9992, 0.5739], ["Ga", 0.1655, 0.1659, 0.5737], ["Ga", 0.3324, 0.4998, 0.5739], ["Ga", 0.4987, 0.8328, 0.5737], ["Ga", 0.5006, 0.3332, 0.5733], ["Ga", 0.6668, 0.666, 0.5735], ["Ga", 0.8328, 0.0006, 0.5738], ["Ga", 0.6672, 0.1674, 0.5738], ["Ga", 0.8336, 0.5001, 0.5737], ["Ga", 0.9998, 0.8332, 0.5742], ["Ga", 0.0001, 0.3341, 0.5744], ["N", 0.0, 0.5, 0.5593], ["N", 0.1667, 0.8333, 0.5593], ["N", 0.0, 0.0, 0.5593], ["N", 0.1667, 0.3333, 0.5593], ["N", 0.3333, 0.6667, 0.5593], ["N", 0.3333, 0.1667, 0.5593], ["N", 0.5, 0.5, 0.5593], ["N", 0.6667, 0.8333, 0.5593], ["N", 0.5, 0.0, 0.5593], ["N", 0.6667, 0.3333, 0.5593], ["N", 0.8333, 0.6667, 0.5593], ["N", 0.8333, 0.1667, 0.5593], ["Ga", 0.0, 0.5, 0.5152], ["Ga", 0.1667, 0.8333, 0.5152], ["Ga", 0.0, 0.0, 0.5152], ["Ga", 0.1667, 0.3333, 0.5152], ["Ga", 0.3333, 0.6667, 0.5152], ["Ga", 0.3333, 0.1667, 0.5152], ["Ga", 0.5, 0.5, 0.5152], ["Ga", 0.6667, 0.8333, 0.5152], ["Ga", 0.5, 0.0, 0.5152], ["Ga", 0.6667, 0.3333, 0.5152], ["Ga", 0.8333, 0.6667, 0.5152], ["Ga", 0.8333, 0.1667, 0.5152], ["N", 0.1667, 0.6667, 0.5008], ["N", 0.3333, 1.0, 0.5008], ["N", 0.1667, 0.1667, 0.5008], ["N", 0.3333, 0.5, 0.5008], ["N", 0.5, 0.8333, 0.5008], ["N", 0.5, 0.3333, 0.5008], ["N", 0.6667, 0.6667, 0.5008], ["N", 0.8333, 1.0, 0.5008], ["N", 0.6667, 0.1667, 0.5008], ["N", 0.8333, 0.5, 0.5008], ["N", 0.0, 0.8333, 0.5008], ["N", 1.0, 0.3333, 0.5008], ["Ga", 0.1667, 0.6667, 0.4567], ["Ga", 0.3333, 1.0, 0.4567], ["Ga", 0.1667, 0.1667, 0.4567], ["Ga", 0.3333, 0.5, 0.4567], ["Ga", 0.5, 0.8333, 0.4567], ["Ga", 0.5, 0.3333, 0.4567], ["Ga", 0.6667, 0.6667, 0.4567], ["Ga", 0.8333, 1.0, 0.4567], ["Ga", 0.6667, 0.1667, 0.4567], ["Ga", 0.8333, 0.5, 0.4567], ["Ga", 0.0, 0.8333, 0.4567], ["Ga", 1.0, 0.3333, 0.4567], ["N", 0.0, 0.5, 0.4422], ["N", 0.1667, 0.8333, 0.4422], ["N", 0.0, 0.0, 0.4422], ["N", 0.1667, 0.3333, 0.4422], ["N", 0.3333, 0.6667, 0.4422], ["N", 0.3333, 0.1667, 0.4422], ["N", 0.5, 0.5, 0.4422], ["N", 0.6667, 0.8333, 0.4422], ["N", 0.5, 0.0, 0.4422], ["N", 0.6667, 0.3333, 0.4422], ["N", 0.8333, 0.6667, 0.4422], ["N", 0.8333, 0.1667, 0.4422], ["Ga", 0.0, 0.5, 0.3981], ["Ga", 0.1667, 0.8333, 0.3981], ["Ga", 0.0, 0.0, 0.3981], ["Ga", 0.1667, 0.3333, 0.3981], ["Ga", 0.3333, 0.6667, 0.3981], ["Ga", 0.3333, 0.1667, 0.3981], ["Ga", 0.5, 0.5, 0.3981], ["Ga", 0.6667, 0.8333, 0.3981], ["Ga", 0.5, 0.0, 0.3981], ["Ga", 0.6667, 0.3333, 0.3981], ["Ga", 0.8333, 0.6667, 0.3981], ["Ga", 0.8333, 0.1667, 0.3981], ["N", 0.1667, 0.6667, 0.3837], ["N", 0.3333, 1.0, 0.3837], ["N", 0.1667, 0.1667, 0.3837], ["N", 0.3333, 0.5, 0.3837], ["N", 0.5, 0.8333, 0.3837], ["N", 0.5, 0.3333, 0.3837], ["N", 0.6667, 0.6667, 0.3837], ["N", 0.8333, 1.0, 0.3837], ["N", 0.6667, 0.1667, 0.3837], ["N", 0.8333, 0.5, 0.3837], ["N", 0.0, 0.8333, 0.3837], ["N", 1.0, 0.3333, 0.3837], ["H", 0.3333, 1.0, 0.3607], ["H", 0.1667, 0.1667, 0.3607], ["H", 0.3333, 0.5, 0.3607], ["H", 0.5, 0.8333, 0.3607], ["H", 0.6667, 0.6667, 0.3607], ["H", 0.6667, 0.1667, 0.3607], ["H", 0.8333, 0.5, 0.3607], ["H", 0.0, 0.8333, 0.3607], ["H", 1.0, 0.3333, 0.3607], ["Ga", 0.0029, 0.496, 0.0005], ["Ga", 0.1685, 0.8318, 0.0014], ["Ga", 0.0005, 0.9983, 0.9996], ["Ga", 0.1649, 0.3266, 0.0001], ["Ga", 0.333, 0.667, 0.0011], ["Ga", 0.3287, 0.1584, 0.0006], ["Ga", 0.5005, 0.4972, 0.0072], ["Ga", 0.6656, 0.8329, 1.0], ["Ga", 0.5013, 0.9995, 0.9985], ["Ga", 0.6705, 0.3284, 0.0002], ["Ga", 0.8376, 0.6655, 0.9985], ["Ga", 0.8335, 0.1626, 0.9994], ["N", 0.1658, 0.6629, 0.0156], ["N", 0.3361, 0.9961, 0.015], ["N", 0.1656, 0.1631, 0.0155], ["N", 0.333, 0.498, 0.014], ["N", 0.5001, 0.8323, 0.0147], ["N", 0.5004, 0.3288, 0.0134], ["N", 0.6688, 0.6655, 0.0136], ["N", 0.833, 0.9966, 0.0143], ["N", 0.6676, 0.1616, 0.0149], ["N", 0.8355, 0.4986, 0.0135], ["N", 0.0003, 0.8315, 0.0142], ["N", 0.9986, 0.3288, 0.0147], ["Ga", 0.1662, 0.6662, 0.059], ["Ga", 0.3343, 0.999, 0.0586], ["Ga", 0.166, 0.1658, 0.0588], ["Ga", 0.3315, 0.4997, 0.0592], ["Ga", 0.5003, 0.8341, 0.0584], ["Ga", 0.5, 0.3306, 0.059], ["Ga", 0.6691, 0.6688, 0.0589], ["Ga", 0.8338, 0.0003, 0.0583], ["Ga", 0.6669, 0.165, 0.0585], ["Ga", 0.8341, 0.5002, 0.058], ["Ga", 0.0003, 0.8337, 0.0583], ["Ga", 0.9992, 0.3323, 0.0585], ["N", 0.0, 0.5, 0.0729], ["N", 0.1667, 0.8333, 0.0729], ["N", 0.0, 0.0, 0.0729], ["N", 0.1667, 0.3333, 0.0729], ["N", 0.3333, 0.6667, 0.0729], ["N", 0.3333, 0.1667, 0.0729], ["N", 0.5, 0.5, 0.0729], ["N", 0.6667, 0.8333, 0.0729], ["N", 0.5, 0.0, 0.0729], ["N", 0.6667, 0.3333, 0.0729], ["N", 0.8333, 0.6667, 0.0729], ["N", 0.8333, 0.1667, 0.0729], ["Ga", 0.0, 0.5, 0.117], ["Ga", 0.1667, 0.8333, 0.117], ["Ga", 0.0, 0.0, 0.117], ["Ga", 0.1667, 0.3333, 0.117], ["Ga", 0.3333, 0.6667, 0.117], ["Ga", 0.3333, 0.1667, 0.117], ["Ga", 0.5, 0.5, 0.117], ["Ga", 0.6667, 0.8333, 0.117], ["Ga", 0.5, 0.0, 0.117], ["Ga", 0.6667, 0.3333, 0.117], ["Ga", 0.8333, 0.6667, 0.117], ["Ga", 0.8333, 0.1667, 0.117], ["N", 0.1667, 0.6667, 0.1315], ["N", 0.3333, 1.0, 0.1315], ["N", 0.1667, 0.1667, 0.1315], ["N", 0.3333, 0.5, 0.1315], ["N", 0.5, 0.8333, 0.1315], ["N", 0.5, 0.3333, 0.1315], ["N", 0.6667, 0.6667, 0.1315], ["N", 0.8333, 1.0, 0.1315], ["N", 0.6667, 0.1667, 0.1315], ["N", 0.8333, 0.5, 0.1315], ["N", 0.0, 0.8333, 0.1315], ["N", 1.0, 0.3333, 0.1315], ["Ga", 0.1667, 0.6667, 0.1756], ["Ga", 0.3333, 1.0, 0.1756], ["Ga", 0.1667, 0.1667, 0.1756], ["Ga", 0.3333, 0.5, 0.1756], ["Ga", 0.5, 0.8333, 0.1756], ["Ga", 0.5, 0.3333, 0.1756], ["Ga", 0.6667, 0.6667, 0.1756], ["Ga", 0.8333, 1.0, 0.1756], ["Ga", 0.6667, 0.1667, 0.1756], ["Ga", 0.8333, 0.5, 0.1756], ["Ga", 0.0, 0.8333, 0.1756], ["Ga", 1.0, 0.3333, 0.1756], ["N", 0.0, 0.5, 0.19], ["N", 0.1667, 0.8333, 0.19], ["N", 0.0, 0.0, 0.19], ["N", 0.1667, 0.3333, 0.19], ["N", 0.3333, 0.6667, 0.19], ["N", 0.3333, 0.1667, 0.19], ["N", 0.5, 0.5, 0.19], ["N", 0.6667, 0.8333, 0.19], ["N", 0.5, 0.0, 0.19], ["N", 0.6667, 0.3333, 0.19], ["N", 0.8333, 0.6667, 0.19], ["N", 0.8333, 0.1667, 0.19], ["Ga", 0.0, 0.5, 0.2341], ["Ga", 0.1667, 0.8333, 0.2341], ["Ga", 0.0, 0.0, 0.2341], ["Ga", 0.1667, 0.3333, 0.2341], ["Ga", 0.3333, 0.6667, 0.2341], ["Ga", 0.3333, 0.1667, 0.2341], ["Ga", 0.5, 0.5, 0.2341], ["Ga", 0.6667, 0.8333, 0.2341], ["Ga", 0.5, 0.0, 0.2341], ["Ga", 0.6667, 0.3333, 0.2341], ["Ga", 0.8333, 0.6667, 0.2341], ["Ga", 0.8333, 0.1667, 0.2341], ["N", 0.1667, 0.6667, 0.2485], ["N", 0.3333, 1.0, 0.2485], ["N", 0.1667, 0.1667, 0.2485], ["N", 0.3333, 0.5, 0.2485], ["N", 0.5, 0.8333, 0.2485], ["N", 0.5, 0.3333, 0.2485], ["N", 0.6667, 0.6667, 0.2485], ["N", 0.8333, 1.0, 0.2485], ["N", 0.6667, 0.1667, 0.2485], ["N", 0.8333, 0.5, 0.2485], ["N", 0.0, 0.8333, 0.2485], ["N", 1.0, 0.3333, 0.2485], ["H", 0.3333, 1.0, 0.2715], ["H", 0.1667, 0.1667, 0.2715], ["H", 0.3333, 0.5, 0.2715], ["H", 0.5, 0.8333, 0.2715], ["H", 0.6667, 0.6667, 0.2715], ["H", 0.6667, 0.1667, 0.2715], ["H", 0.8333, 0.5, 0.2715], ["H", 0.0, 0.8333, 0.2715], ["H", 1.0, 0.3333, 0.2715], ["O", 0.8206, 0.0021, 0.7889], ["O", 0.8436, 0.3094, 0.9099], ["Hf", 0.9131, 0.2112, 0.8153], ["O", 0.5849, 0.2305, 0.9033], ["O", 0.866, 0.5707, 0.8473], ["Hf", 0.4147, 0.1654, 0.8748], ["O", 0.3325, 0.6905, 0.9598], ["Hf", 0.387, 0.3672, 0.8165], ["O", 0.0415, 0.9362, 0.7807], ["O", 0.308, 0.8429, 0.7213], ["O", 0.5407, 0.2021, 0.7816], ["O", 0.0863, 0.7411, 0.7947], ["O", 0.033, 0.8721, 0.9084], ["O", 0.8397, 0.1904, 0.6747], ["Hf", 0.6709, 0.1062, 0.7094], ["O", 0.0412, 0.495, 0.9585], ["O", 0.5228, 0.0257, 0.6734], ["O", 0.9864, 0.5247, 0.6756], ["O", 0.8643, 0.1107, 0.7262], ["O", 0.4512, 0.3354, 0.7394], ["Hf", 0.5441, 0.5573, 0.7564], ["O", 0.7302, 0.5535, 0.8956], ["Hf", 0.4945, 0.8285, 0.9317], ["O", 0.7165, 0.0546, 0.8345], ["O", 0.6636, 0.9963, 0.912], ["O", 0.2506, 0.6331, 0.7501], ["Hf", 0.8281, 0.9824, 0.9297], ["O", 0.2973, 0.7551, 0.9059], ["Hf", 0.6481, 0.8545, 0.8113], ["Hf", 0.1988, 0.956, 0.8076], ["O", 0.2969, 0.2182, 0.8479], ["Ti", 0.6695, 0.1798, 0.9324], ["O", 0.296, 0.1719, 0.7911], ["O", 0.065, 0.4452, 0.7948], ["O", 0.6901, 0.3697, 0.6737], ["Hf", 0.4168, 0.8314, 0.7589], ["O", 0.0137, 0.1695, 0.8469], ["Ti", 0.8172, 0.4876, 0.6996], ["O", 0.7438, 0.7641, 0.8391], ["O", 0.2941, 0.9998, 0.9008], ["O", 0.6808, 0.2984, 0.9604], ["Hf", 0.7309, 0.5893, 0.8191], ["Hf", 0.6257, 0.6679, 0.8763], ["O", 0.7816, 0.3201, 0.7252], ["O", 0.5188, 0.0036, 0.9565], ["O", 0.7723, 0.2476, 0.7914], ["Hf", 0.1601, 0.6499, 0.7071], ["O", 0.2529, 0.0857, 0.7238], ["Hf", 0.0243, 0.3258, 0.9317], ["Hf", 0.3103, 0.2881, 0.7049], ["O", 0.9099, 0.367, 0.8459], ["O", 0.475, 0.6618, 0.9043], ["Hf", 0.1723, 0.4212, 0.7598], ["O", 0.1886, 0.8271, 0.6735], ["Hf", 0.154, 0.8166, 0.8815], ["Ti", 0.4696, 0.6219, 0.6924], ["O", 0.9815, 0.9878, 0.9581], ["Ti", 0.0016, 0.2548, 0.7012], ["O", 0.2879, 0.2282, 0.9025], ["Hf", 0.9376, 0.7275, 0.7622], ["Hf", 0.9689, 0.0512, 0.7581], ["Hf", 0.3429, 0.0045, 0.6948], ["O", 0.501, 0.7311, 0.8492], ["Hf", 0.7785, 0.3904, 0.8753], ["O", 0.735, 0.5274, 0.7356], ["O", 0.9091, 0.8631, 0.7332], ["O", 0.3878, 0.0319, 0.8396], ["O", 0.6307, 0.7891, 0.6714], ["O", 0.102, 0.8816, 0.8465], ["O", 0.323, 0.6486, 0.6762], ["O", 0.1309, 0.2333, 0.7301], ["O", 0.0175, 0.6409, 0.909], ["O", 0.2902, 0.1128, 0.9618], ["Hf", 0.1676, 0.2723, 0.8733], ["O", 0.069, 0.4244, 0.7195], ["O", 0.0133, 0.1462, 0.9105], ["O", 0.2848, 0.4465, 0.8465], ["O", 0.8501, 0.5291, 0.7894], ["O", 0.9993, 0.6505, 0.7272], ["O", 0.1545, 0.3138, 0.9598], ["O", 0.7749, 0.8032, 0.9065], ["O", 0.5822, 0.9319, 0.7326], ["O", 0.1528, 0.7982, 0.9601], ["O", 0.363, 0.497, 0.7234], ["O", 0.1636, 0.4369, 0.8983], ["O", 0.8419, 0.1587, 0.9565], ["O", 0.4618, 0.4736, 0.6727], ["Hf", 0.5837, 0.1129, 0.8174], ["Hf", 0.0182, 0.5611, 0.8203], ["O", 0.5745, 0.4434, 0.7919], ["O", 0.0577, 0.2268, 0.7834], ["O", 0.527, 0.7221, 0.7768], ["O", 0.5059, 0.1255, 0.7249], ["O", 0.5542, 0.4977, 0.8468], ["Hf", 0.3158, 0.6179, 0.8708], ["Hf", 0.8057, 0.808, 0.6947], ["Hf", 0.1658, 0.064, 0.9286], ["O", 0.3398, 0.1713, 0.6716], ["O", 0.6571, 0.8407, 0.9583], ["O", 0.3464, 0.4545, 0.7816], ["O", 0.1774, 0.6668, 0.8519], ["O", 0.3246, 0.9584, 0.7729], ["O", 0.822, 0.655, 0.6752], ["Hf", 0.7128, 0.3603, 0.7641], ["O", 0.7533, 0.701, 0.7812], ["O", 0.6196, 0.6846, 0.7201], ["O", 0.8306, 0.6588, 0.9572], ["Ti", 0.3807, 0.1435, 0.7569], ["Ti", 0.8705, 0.6949, 0.9187], ["Ti", 0.1588, 0.6678, 0.9393], ["O", 0.6141, 0.2732, 0.8481], ["O", 0.9462, 0.9719, 0.6726], ["O", 0.1534, 0.2971, 0.6743], ["O", 0.5066, 0.9179, 0.7999]]}, "structure_after_r2scan": {"lattice_angstrom": [[9.567, 5.524, 0.0], [-9.567, 5.524, 0.0], [0.0, 0.0, 44.378]], "sites_fractional": [["Ga", 0.9978, 0.5046, 0.6341], ["Ga", 0.1663, 0.8334, 0.6327], ["Ga", 0.9947, 0.0001, 0.6327], ["Ga", 0.1657, 0.3329, 0.6325], ["Ga", 0.3298, 0.6676, 0.6331], ["Ga", 0.3331, 0.17, 0.6303], ["Ga", 0.4982, 0.4988, 0.6309], ["Ga", 0.6623, 0.8333, 0.6304], ["Ga", 0.5046, 0.0056, 0.6318], ["Ga", 0.6687, 0.3391, 0.6328], ["Ga", 0.8333, 0.6666, 0.6325], ["Ga", 0.834, 0.1719, 0.633], ["N", 0.1652, 0.6665, 0.6181], ["N", 0.3346, 0.002, 0.6179], ["N", 0.163, 0.1656, 0.6176], ["N", 0.3313, 0.5011, 0.618], ["N", 0.4953, 0.8342, 0.6178], ["N", 0.5019, 0.3356, 0.6172], ["N", 0.6662, 0.6659, 0.6175], ["N", 0.8285, 0.003, 0.6175], ["N", 0.6693, 0.1731, 0.6179], ["N", 0.8344, 0.5032, 0.6174], ["N", 0.9997, 0.8343, 0.6183], ["N", 0.0014, 0.3387, 0.6189], ["Ga", 0.1663, 0.6662, 0.5743], ["Ga", 0.3334, 0.9998, 0.574], ["Ga", 0.1656, 0.1663, 0.5738], ["Ga", 0.3326, 0.5002, 0.574], ["Ga", 0.4988, 0.8333, 0.5738], ["Ga", 0.501, 0.3338, 0.5735], ["Ga", 0.6671, 0.6663, 0.5737], ["Ga", 0.8329, 0.001, 0.5738], ["Ga", 0.6674, 0.1679, 0.574], ["Ga", 0.8339, 0.5006, 0.5739], ["Ga", 0.0001, 0.8334, 0.5743], ["Ga", 0.0003, 0.3346, 0.5745], ["N", 0.0, 0.5, 0.5593], ["N", 0.1667, 0.8333, 0.5593], ["N", 0.0, 0.0, 0.5593], ["N", 0.1667, 0.3333, 0.5593], ["N", 0.3333, 0.6667, 0.5593], ["N", 0.3333, 0.1667, 0.5593], ["N", 0.5, 0.5, 0.5593], ["N", 0.6667, 0.8333, 0.5593], ["N", 0.5, 0.0, 0.5593], ["N", 0.6667, 0.3333, 0.5593], ["N", 0.8333, 0.6667, 0.5593], ["N", 0.8333, 0.1667, 0.5593], ["Ga", 0.0, 0.5, 0.5152], ["Ga", 0.1667, 0.8333, 0.5152], ["Ga", 0.0, 0.0, 0.5152], ["Ga", 0.1667, 0.3333, 0.5152], ["Ga", 0.3333, 0.6667, 0.5152], ["Ga", 0.3333, 0.1667, 0.5152], ["Ga", 0.5, 0.5, 0.5152], ["Ga", 0.6667, 0.8333, 0.5152], ["Ga", 0.5, 0.0, 0.5152], ["Ga", 0.6667, 0.3333, 0.5152], ["Ga", 0.8333, 0.6667, 0.5152], ["Ga", 0.8333, 0.1667, 0.5152], ["N", 0.1667, 0.6667, 0.5008], ["N", 0.3333, 1.0, 0.5008], ["N", 0.1667, 0.1667, 0.5008], ["N", 0.3333, 0.5, 0.5008], ["N", 0.5, 0.8333, 0.5008], ["N", 0.5, 0.3333, 0.5008], ["N", 0.6667, 0.6667, 0.5008], ["N", 0.8333, 1.0, 0.5008], ["N", 0.6667, 0.1667, 0.5008], ["N", 0.8333, 0.5, 0.5008], ["N", 0.0, 0.8333, 0.5008], ["N", 1.0, 0.3333, 0.5008], ["Ga", 0.1667, 0.6667, 0.4567], ["Ga", 0.3333, 1.0, 0.4567], ["Ga", 0.1667, 0.1667, 0.4567], ["Ga", 0.3333, 0.5, 0.4567], ["Ga", 0.5, 0.8333, 0.4567], ["Ga", 0.5, 0.3333, 0.4567], ["Ga", 0.6667, 0.6667, 0.4567], ["Ga", 0.8333, 1.0, 0.4567], ["Ga", 0.6667, 0.1667, 0.4567], ["Ga", 0.8333, 0.5, 0.4567], ["Ga", 0.0, 0.8333, 0.4567], ["Ga", 1.0, 0.3333, 0.4567], ["N", 0.0, 0.5, 0.4422], ["N", 0.1667, 0.8333, 0.4422], ["N", 0.0, 0.0, 0.4422], ["N", 0.1667, 0.3333, 0.4422], ["N", 0.3333, 0.6667, 0.4422], ["N", 0.3333, 0.1667, 0.4422], ["N", 0.5, 0.5, 0.4422], ["N", 0.6667, 0.8333, 0.4422], ["N", 0.5, 0.0, 0.4422], ["N", 0.6667, 0.3333, 0.4422], ["N", 0.8333, 0.6667, 0.4422], ["N", 0.8333, 0.1667, 0.4422], ["Ga", 0.0, 0.5, 0.3981], ["Ga", 0.1667, 0.8333, 0.3981], ["Ga", 0.0, 0.0, 0.3981], ["Ga", 0.1667, 0.3333, 0.3981], ["Ga", 0.3333, 0.6667, 0.3981], ["Ga", 0.3333, 0.1667, 0.3981], ["Ga", 0.5, 0.5, 0.3981], ["Ga", 0.6667, 0.8333, 0.3981], ["Ga", 0.5, 0.0, 0.3981], ["Ga", 0.6667, 0.3333, 0.3981], ["Ga", 0.8333, 0.6667, 0.3981], ["Ga", 0.8333, 0.1667, 0.3981], ["N", 0.1667, 0.6667, 0.3837], ["N", 0.3333, 1.0, 0.3837], ["N", 0.1667, 0.1667, 0.3837], ["N", 0.3333, 0.5, 0.3837], ["N", 0.5, 0.8333, 0.3837], ["N", 0.5, 0.3333, 0.3837], ["N", 0.6667, 0.6667, 0.3837], ["N", 0.8333, 1.0, 0.3837], ["N", 0.6667, 0.1667, 0.3837], ["N", 0.8333, 0.5, 0.3837], ["N", 0.0, 0.8333, 0.3837], ["N", 1.0, 0.3333, 0.3837], ["H", 0.3333, 1.0, 0.3607], ["H", 0.1667, 0.1667, 0.3607], ["H", 0.3333, 0.5, 0.3607], ["H", 0.5, 0.8333, 0.3607], ["H", 0.6667, 0.6667, 0.3607], ["H", 0.6667, 0.1667, 0.3607], ["H", 0.8333, 0.5, 0.3607], ["H", 0.0, 0.8333, 0.3607], ["H", 1.0, 0.3333, 0.3607], ["Ga", 0.0038, 0.4979, 0.0001], ["Ga", 0.1685, 0.8334, 0.001], ["Ga", 0.0011, 0.9999, 0.9993], ["Ga", 0.1658, 0.3284, 0.9998], ["Ga", 0.334, 0.6693, 0.0008], ["Ga", 0.3291, 0.1602, 0.0002], ["Ga", 0.501, 0.4987, 0.0066], ["Ga", 0.6666, 0.8348, 0.9995], ["Ga", 0.5024, 0.0017, 0.9982], ["Ga", 0.6711, 0.3301, 0.9997], ["Ga", 0.8377, 0.6669, 0.9985], ["Ga", 0.8345, 0.1648, 0.999], ["N", 0.1665, 0.6648, 0.0154], ["N", 0.3365, 0.9975, 0.0148], ["N", 0.166, 0.1644, 0.0154], ["N", 0.3338, 0.5, 0.014], ["N", 0.5014, 0.8343, 0.0145], ["N", 0.5012, 0.3305, 0.0134], ["N", 0.6693, 0.6671, 0.0136], ["N", 0.8338, 0.9986, 0.0142], ["N", 0.6687, 0.1637, 0.0147], ["N", 0.8364, 0.5, 0.0135], ["N", 0.0008, 0.833, 0.0142], ["N", 0.9996, 0.3309, 0.0146], ["Ga", 0.1662, 0.6664, 0.0587], ["Ga", 0.3343, 0.9991, 0.0583], ["Ga", 0.1659, 0.1659, 0.0585], ["Ga", 0.3314, 0.4999, 0.0589], ["Ga", 0.5005, 0.8346, 0.0581], ["Ga", 0.5001, 0.3309, 0.0587], ["Ga", 0.669, 0.6689, 0.0587], ["Ga", 0.8339, 0.0007, 0.058], ["Ga", 0.667, 0.1652, 0.0582], ["Ga", 0.8343, 0.5003, 0.0578], ["Ga", 0.0004, 0.8339, 0.0581], ["Ga", 0.9991, 0.3326, 0.0582], ["N", 0.0, 0.5, 0.0729], ["N", 0.1667, 0.8333, 0.0729], ["N", 0.0, 0.0, 0.0729], ["N", 0.1667, 0.3333, 0.0729], ["N", 0.3333, 0.6667, 0.0729], ["N", 0.3333, 0.1667, 0.0729], ["N", 0.5, 0.5, 0.0729], ["N", 0.6667, 0.8333, 0.0729], ["N", 0.5, 0.0, 0.0729], ["N", 0.6667, 0.3333, 0.0729], ["N", 0.8333, 0.6667, 0.0729], ["N", 0.8333, 0.1667, 0.0729], ["Ga", 0.0, 0.5, 0.117], ["Ga", 0.1667, 0.8333, 0.117], ["Ga", 0.0, 0.0, 0.117], ["Ga", 0.1667, 0.3333, 0.117], ["Ga", 0.3333, 0.6667, 0.117], ["Ga", 0.3333, 0.1667, 0.117], ["Ga", 0.5, 0.5, 0.117], ["Ga", 0.6667, 0.8333, 0.117], ["Ga", 0.5, 0.0, 0.117], ["Ga", 0.6667, 0.3333, 0.117], ["Ga", 0.8333, 0.6667, 0.117], ["Ga", 0.8333, 0.1667, 0.117], ["N", 0.1667, 0.6667, 0.1315], ["N", 0.3333, 1.0, 0.1315], ["N", 0.1667, 0.1667, 0.1315], ["N", 0.3333, 0.5, 0.1315], ["N", 0.5, 0.8333, 0.1315], ["N", 0.5, 0.3333, 0.1315], ["N", 0.6667, 0.6667, 0.1315], ["N", 0.8333, 1.0, 0.1315], ["N", 0.6667, 0.1667, 0.1315], ["N", 0.8333, 0.5, 0.1315], ["N", 0.0, 0.8333, 0.1315], ["N", 1.0, 0.3333, 0.1315], ["Ga", 0.1667, 0.6667, 0.1756], ["Ga", 0.3333, 1.0, 0.1756], ["Ga", 0.1667, 0.1667, 0.1756], ["Ga", 0.3333, 0.5, 0.1756], ["Ga", 0.5, 0.8333, 0.1756], ["Ga", 0.5, 0.3333, 0.1756], ["Ga", 0.6667, 0.6667, 0.1756], ["Ga", 0.8333, 1.0, 0.1756], ["Ga", 0.6667, 0.1667, 0.1756], ["Ga", 0.8333, 0.5, 0.1756], ["Ga", 0.0, 0.8333, 0.1756], ["Ga", 1.0, 0.3333, 0.1756], ["N", 0.0, 0.5, 0.19], ["N", 0.1667, 0.8333, 0.19], ["N", 0.0, 0.0, 0.19], ["N", 0.1667, 0.3333, 0.19], ["N", 0.3333, 0.6667, 0.19], ["N", 0.3333, 0.1667, 0.19], ["N", 0.5, 0.5, 0.19], ["N", 0.6667, 0.8333, 0.19], ["N", 0.5, 0.0, 0.19], ["N", 0.6667, 0.3333, 0.19], ["N", 0.8333, 0.6667, 0.19], ["N", 0.8333, 0.1667, 0.19], ["Ga", 0.0, 0.5, 0.2341], ["Ga", 0.1667, 0.8333, 0.2341], ["Ga", 0.0, 0.0, 0.2341], ["Ga", 0.1667, 0.3333, 0.2341], ["Ga", 0.3333, 0.6667, 0.2341], ["Ga", 0.3333, 0.1667, 0.2341], ["Ga", 0.5, 0.5, 0.2341], ["Ga", 0.6667, 0.8333, 0.2341], ["Ga", 0.5, 0.0, 0.2341], ["Ga", 0.6667, 0.3333, 0.2341], ["Ga", 0.8333, 0.6667, 0.2341], ["Ga", 0.8333, 0.1667, 0.2341], ["N", 0.1667, 0.6667, 0.2485], ["N", 0.3333, 1.0, 0.2485], ["N", 0.1667, 0.1667, 0.2485], ["N", 0.3333, 0.5, 0.2485], ["N", 0.5, 0.8333, 0.2485], ["N", 0.5, 0.3333, 0.2485], ["N", 0.6667, 0.6667, 0.2485], ["N", 0.8333, 1.0, 0.2485], ["N", 0.6667, 0.1667, 0.2485], ["N", 0.8333, 0.5, 0.2485], ["N", 0.0, 0.8333, 0.2485], ["N", 1.0, 0.3333, 0.2485], ["H", 0.3333, 1.0, 0.2715], ["H", 0.1667, 0.1667, 0.2715], ["H", 0.3333, 0.5, 0.2715], ["H", 0.5, 0.8333, 0.2715], ["H", 0.6667, 0.6667, 0.2715], ["H", 0.6667, 0.1667, 0.2715], ["H", 0.8333, 0.5, 0.2715], ["H", 0.0, 0.8333, 0.2715], ["H", 1.0, 0.3333, 0.2715], ["O", 0.8271, 0.0141, 0.7887], ["O", 0.8479, 0.3155, 0.91], ["Hf", 0.9213, 0.2251, 0.8152], ["O", 0.5895, 0.2326, 0.9028], ["O", 0.8739, 0.5839, 0.8476], ["Hf", 0.4199, 0.1747, 0.8746], ["O", 0.3347, 0.6946, 0.9597], ["Hf", 0.3952, 0.3793, 0.8163], ["O", 0.0504, 0.9507, 0.7802], ["O", 0.3143, 0.852, 0.7212], ["O", 0.5493, 0.2144, 0.7812], ["O", 0.0943, 0.7555, 0.7951], ["O", 0.0352, 0.8777, 0.9083], ["O", 0.8436, 0.1982, 0.6746], ["Hf", 0.6753, 0.1167, 0.7091], ["O", 0.0431, 0.4995, 0.9583], ["O", 0.5255, 0.034, 0.6733], ["O", 0.991, 0.5328, 0.6756], ["O", 0.8689, 0.1212, 0.726], ["O", 0.4588, 0.3465, 0.7389], ["Hf", 0.5513, 0.5694, 0.7567], ["O", 0.7351, 0.5592, 0.8957], ["Hf", 0.496, 0.8334, 0.9315], ["O", 0.7254, 0.0697, 0.8345], ["O", 0.6663, 0.0011, 0.912], ["O", 0.2582, 0.6445, 0.7503], ["Hf", 0.8317, 0.9873, 0.9294], ["O", 0.3004, 0.7633, 0.9062], ["Hf", 0.6556, 0.8686, 0.8114], ["Hf", 0.2065, 0.9701, 0.8074], ["O", 0.3049, 0.2304, 0.8478], ["Ti", 0.6746, 0.1852, 0.932], ["O", 0.3057, 0.1859, 0.7909], ["O", 0.0753, 0.4595, 0.7953], ["O", 0.6956, 0.3769, 0.6737], ["Hf", 0.424, 0.8431, 0.7589], ["O", 0.023, 0.1815, 0.8464], ["Ti", 0.822, 0.4961, 0.6997], ["O", 0.7496, 0.7762, 0.8394], ["O", 0.2968, 0.0084, 0.9003], ["O", 0.6824, 0.3035, 0.9599], ["Hf", 0.7389, 0.6024, 0.8193], ["Hf", 0.6302, 0.6785, 0.8761], ["O", 0.7868, 0.3317, 0.7254], ["O", 0.5222, 0.0083, 0.9565], ["O", 0.7821, 0.2642, 0.7919], ["Hf", 0.1653, 0.6597, 0.7074], ["O", 0.2588, 0.0964, 0.724], ["Hf", 0.0282, 0.3313, 0.9311], ["Hf", 0.3151, 0.2972, 0.7049], ["O", 0.9181, 0.3803, 0.8461], ["O", 0.4782, 0.6693, 0.9042], ["Hf", 0.1795, 0.4335, 0.76], ["O", 0.193, 0.8348, 0.6734], ["Hf", 0.1574, 0.8253, 0.8812], ["Ti", 0.4721, 0.6294, 0.6925], ["O", 0.9842, 0.9929, 0.958], ["Ti", 0.0063, 0.2656, 0.7014], ["O", 0.2933, 0.2369, 0.9025], ["Hf", 0.9456, 0.7412, 0.7622], ["Hf", 0.9743, 0.0626, 0.7578], ["Hf", 0.3461, 0.0126, 0.6951], ["O", 0.5062, 0.7438, 0.8496], ["Hf", 0.7857, 0.4011, 0.8752], ["O", 0.7422, 0.5405, 0.7357], ["O", 0.9134, 0.8735, 0.733], ["O", 0.3961, 0.0455, 0.8392], ["O", 0.6334, 0.7947, 0.671], ["O", 0.1109, 0.8963, 0.8467], ["O", 0.3251, 0.6544, 0.6759], ["O", 0.1355, 0.2429, 0.7298], ["O", 0.0203, 0.6457, 0.9088], ["O", 0.2942, 0.1199, 0.9613], ["Hf", 0.1749, 0.2825, 0.8729], ["O", 0.0745, 0.4353, 0.7199], ["O", 0.0171, 0.1517, 0.9103], ["O", 0.2917, 0.4576, 0.8466], ["O", 0.8593, 0.5437, 0.7895], ["O", 0.0047, 0.6613, 0.7271], ["O", 0.1577, 0.3189, 0.9596], ["O", 0.779, 0.8083, 0.9067], ["O", 0.5871, 0.9413, 0.7318], ["O", 0.1547, 0.8035, 0.9598], ["O", 0.366, 0.5053, 0.7234], ["O", 0.1671, 0.4452, 0.8983], ["O", 0.8446, 0.1632, 0.9564], ["O", 0.465, 0.4808, 0.6728], ["Hf", 0.5923, 0.1275, 0.8172], ["Hf", 0.0256, 0.5746, 0.8203], ["O", 0.5831, 0.4556, 0.7919], ["O", 0.0634, 0.239, 0.7831], ["O", 0.5351, 0.7346, 0.7771], ["O", 0.5104, 0.1348, 0.7246], ["O", 0.5615, 0.5104, 0.8469], ["Hf", 0.3202, 0.627, 0.8707], ["Hf", 0.8083, 0.815, 0.6949], ["Hf", 0.1701, 0.0713, 0.928], ["O", 0.3422, 0.1787, 0.6715], ["O", 0.6593, 0.8448, 0.9581], ["O", 0.3541, 0.4658, 0.7816], ["O", 0.1848, 0.6795, 0.8519], ["O", 0.3309, 0.9704, 0.7727], ["O", 0.8247, 0.6626, 0.6752], ["Hf", 0.7207, 0.3745, 0.7645], ["O", 0.7613, 0.7133, 0.7813], ["O", 0.6224, 0.6936, 0.7201], ["O", 0.8322, 0.662, 0.9575], ["Ti", 0.3884, 0.1555, 0.7566], ["Ti", 0.8733, 0.6996, 0.9189], ["Ti", 0.1605, 0.6727, 0.939], ["O", 0.6219, 0.2885, 0.8479], ["O", 0.948, 0.9766, 0.6723], ["O", 0.1567, 0.306, 0.6742], ["O", 0.5168, 0.9336, 0.7994]]}, "definitions": "The barrier for holes is the channel's valence edge less the insulator's, and that for electrons is the insulator's conduction edge less the channel's. By our own rule, the glass's valence edge passes over one filled level for every 20 anions, which in oxides usually puts it 0.2 to 0.7 eV under the highest, and with nitrogen can put it further. Its conduction edge passes over up to as many empty levels that are spread over fewer than ten atoms.", "run_times": ["r²SCAN and HSE06 on the channel's crystal (4 atoms): 11 s on 16 vCPUs (Intel Xeon).", "melt, quench and vibrations of the glass with PET-MAD, 6 runs (105 atoms): 1,038 to 2,885 s each on 4 vCPUs (AMD EPYC, Intel Xeon).", "r²SCAN relaxation of the glass in the DFT code, 6 runs (105 atoms): 262 to 854 s each on 16 vCPUs (AMD EPYC, Intel Xeon).", "levels of the glass in the DFT code, once with HSE06 and twice with dielectric-dependent PBE0, 6 runs (105 atoms): 416 to 771 s each on 16 vCPUs (AMD EPYC, Intel Xeon).", "melt and quench of the insulator on the channel with PET-MAD, 10 runs (282 atoms): 707 to 2,225 s each on 16 vCPUs (AMD EPYC, Intel Xeon).", "r²SCAN relaxation of the stack in the DFT code, 10 runs (372 atoms): 356 to 1,303 s each on 16 vCPUs (AMD EPYC, Intel Xeon)."]}